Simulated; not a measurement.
{"formula": "MnPaReO6", "space_group": "P-31c", "property": "refractive index and optical absorption", "method": {"name": "r²SCAN+U by independent particles, moved to HSE06's gap, without excitons, local fields, phonons or spin–orbit coupling", "program": "dft", "known_error": "We have no test on magnets, and in our tests on 54 other crystals with direct gaps over 1.2 eV, it missed the refractive index measured below the gap by 3% on average."}, "notes": ["Spin–orbit coupling, which is left out, may change the gap and this spectrum.", "The onsets share the error of HSE06's gap. In our tests on 44 magnetic insulators of 3d metals, HSE06 missed the measured gap, mostly an edge of absorption, by 0.7 eV on average, and was usually too wide.", "Coordinates of k are in the reciprocal axes of the conventional cell.", "The remaining notes are on the crystal's structure and ground state.", "Few compounds of Pa have been made, so a missing competing phase is likelier than usual.", "The magnetic orders were compared without spin–orbit coupling, which is strong on Re, and can change which is lowest.", "r²SCAN+U can choose the wrong magnetic order, or give one to a crystal that really has none."], "caution": "Some of these results are doubtful; see the notes after them.", "structure": {"cell": {"a": 5.444, "c": 8.973}, "sites": [["Mn", "2b", 0, 0, 0], ["Pa", "2c", "1/3", "2/3", 0.25], ["Re", "2d", "2/3", "1/3", 0.25], ["O", "12i", 0.031, 0.3615, 0.6313]], "relaxed_in": "r²SCAN+U (U = 1.7 eV on Mn)", "starting_structure": "a calculated one from the Alexandria database"}, "values": {"refractive_index_at_long_wavelengths": 2.55, "electronic_permittivity": 6.51, "refractive_index_at_589_nm": 1.64, "refractive_index_at_589_nm_by_polarisation": {"across c": 1.57, "along c": 1.79}, "birefringence_at_long_wavelengths": 0.405, "birefringence_at_589_nm": 0.496, "abbe_number": null, "onset_of_direct_absorption_at_1_per_μm_eV": 1.57, "onset_above_band_gap_eV": 0.07, "onset_of_direct_absorption_at_10_per_μm_eV": 1.58, "direct_absorption_at_589_nm_per_μm": 2.0, "efficiency_of_an_ideal_solar_cell_0.5_μm_thick_by_direct_absorption_percent": 19.7}, "ground_state": {"method": "r²SCAN+U", "program": "dft", "energy_above_hull_meV_per_atom": 159, "magnetic_order": "ferrimagnetic", "kind_of_order_is_decided_in_this_method": false}, "notes_on_the_results": {"notes": ["Every transition is moved up by 1.08 eV, which makes the least direct gap 1.57 eV, as in HSE06. The band gap in HSE06 is 1.50 eV, and without phonons nothing is absorbed between the two.", "The transition across r²SCAN+U's least direct gap, at a point near k = (0.33, 0.07, 0.47), is weak: its Kane energy 2|p|²/m is 0.04 eV, as a mean over polarisations (0.05 across c and 0.01 along c). No transition at that point up to 3.0 eV higher has a mean Kane energy of 1 eV. But absorption is strong just above that gap, so the transition across the least direct gap doesn't describe the edge.", "Up to 9 eV, the mean ε₂, smoothed by 0.1 eV, has peaks of 6.6 at 1.8 eV, 5.8 at 4.1 eV and 4.2 at 6.0 eV.", "Light of 589 nm lies above the direct gap, so the index there is the real part of a complex one, which we haven't tested and which can change fast with the wavelength. The mean index rises by 0.1255 from 656 to 486 nm, for an Abbe number of 5.3, which doesn't count, since the crystal absorbs at or near those wavelengths.", "Sunlight (AM1.5G) offers 29.1 mA/cm² above the band gap of 1.50 eV, of which a film 500 nm thick on a mirror, with no reflection at its front, absorbs 18.1 by direct transitions. With only the radiative loss of a perfect absorber with that gap, a film's efficiency would be 19.7%. That is as uncertain as the absorption near the edge.", "The shift exceeds the gap that it corrects, so the strength of the absorption near the edge is uncertain. Where that absorption is strong, the index is uncertain too, even at long wavelengths. In a magnet one shift for all transitions is crude, and those within an ion's own shell, which colour many such crystals, are missing. Its magnetic order, with its orbitals, has less symmetry than the given structure, and so adds to any difference between polarisations. Domains, or warmth, would average that part out. With Pa, spin–orbit coupling could lower the edge by anything from almost nothing to about 1.2 eV, and no value from this spectrum is corrected for that. If p, d or f levels of Pa and Re form a band edge, spin–orbit coupling mixes them, which can brighten a weak or forbidden transition, though not one that parity forbids. r²SCAN+U misplaces the f levels of Pa, so the transitions from or to them are unreliable.", "The order of its spins splits polarisations that the given structure makes alike, so the spread of the onsets is unsure, and the birefringence may owe something to that order.", "HSE06 can hold up moments and open a false gap in a compound of a 4d or 5d metal that is really a metal, as many ruthenates and molybdates are.", "The remaining notes are on the crystal's structure and ground state.", "The magnetic order is undecided, since the states that were compared may fill their orbitals differently.", "A distortion to a lower symmetry strains the crystal by up to 0.6% and shifts atoms by up to 0.05 Å, which is averaged out in the structure that is given.", "The crystal has moments on Re, which has no U, and in our tests on such compounds the gap in r²SCAN+U was typically a third of HSE06's."]}, "run_times": {"this_property": ["HSE06 single point with band energies (18 atoms, 32 k-points, bands at 4 k-points, spin-polarised): 4.2 min on 16 vCPUs (AMD EPYC).", "r²SCAN+U single point with independent-particle optics, 2 runs (18 atoms, 180 k-points, spin-polarised): 1.8 min (1 k-point for the optics, 65 empty bands) and 26 min (96 empty bands, k·p interpolation between the k-points) on 16 vCPUs (Intel Xeon).", "Together these used 8.6 vCPU-hours."]}}